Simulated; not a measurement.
{"material": "amorphous Zn₃₈Sn₃₃In₂₉ oxide", "nominal_atomic_percent": {"In": 11.72, "O": 59.6, "Sn": 13.33, "Zn": 15.35}, "how_its_cells_were_made": "The learned potential PET-MAD-S 1.6 cooled 6 melts of about 102 atoms (starting temperature 3400 to 4000 K) at 74 to 89 K/ps, with its pressure corrected to DFT's, to 45% of their starting temperature, and then to 300 K in a few ps. VASP, in r²SCAN+rVV10 without spin, then relaxed each glass's atoms and volume at 0 K. Springs kept the hot anions from pairing. So fast a quench leaves more disorder than a real glass has, and the composition may really crystallise or unmix.", "cell": "Number 1 of 6. One cell's values scatter about the glass's.", "atoms_in_the_cell": {"In": 12, "O": 59, "Sn": 13, "Zn": 15}, "structure": {"method": "A learned potential's quench, last relaxed in r²SCAN+rVV10 by our DFT code.", "cubic_cell_side_angstrom": 10.749, "positions_angstrom": {"In": [[6.55, 8.49, 10.13], [1.89, 5.9, 8.21], [7.52, 7.98, 6.82], [0.6, 7.45, 1.62], [4.87, 10.27, 7.12], [0.24, 9.47, 6.82], [6.13, 0.55, 1.74], [4.2, 0.57, 9.9], [6.39, 3.65, 1.85], [9.59, 4.05, 3.44], [9.69, 3.93, 8.04], [9.92, 7.46, 9.31]], "O": [[2.54, 6.46, 4.64], [8.25, 7.92, 0.61], [10.73, 8.93, 10.72], [7.76, 10.35, 2.52], [2.56, 5.02, 10.03], [0.16, 4.55, 4.89], [9.19, 9.17, 7.92], [6.33, 5.9, 7.19], [1.1, 7.92, 8.33], [10.59, 5.75, 7.81], [7.47, 4.61, 3.43], [6.54, 9.29, 8.15], [2.63, 7.9, 0.13], [9.96, 3.73, 1.44], [1.02, 10.61, 8.38], [5.5, 8.7, 5.81], [7.12, 7.48, 3.3], [10.04, 8.99, 2.73], [2.48, 1.02, 3.08], [2.54, 10.52, 0.44], [8.0, 9.33, 5.14], [1.83, 5.63, 2.05], [3.87, 1.06, 5.95], [4.42, 4.4, 1.66], [2.81, 1.97, 9.0], [5.84, 0.98, 8.51], [10.47, 0.17, 5.43], [4.65, 1.92, 0.66], [5.09, 5.92, 4.7], [7.77, 10.29, 10.42], [3.67, 9.69, 8.7], [0.07, 3.32, 9.82], [2.68, 4.16, 6.97], [4.39, 7.14, 1.98], [5.24, 4.02, 8.96], [1.97, 8.74, 2.66], [0.24, 2.53, 7.08], [0.01, 6.17, 0.01], [2.78, 9.1, 5.57], [7.44, 2.13, 0.98], [8.37, 6.5, 5.58], [5.78, 3.51, 6.16], [9.19, 2.02, 3.92], [10.7, 7.9, 5.44], [9.73, 6.24, 2.77], [7.87, 1.2, 6.83], [3.66, 6.63, 7.48], [7.99, 6.95, 8.86], [8.57, 3.81, 6.17], [5.44, 6.77, 9.97], [4.76, 9.97, 3.12], [1.94, 2.78, 1.06], [5.2, 9.77, 0.47], [3.32, 3.73, 3.99], [5.42, 2.13, 3.13], [7.23, 5.14, 0.61], [9.3, 1.4, 9.15], [7.9, 3.74, 9.05], [10.17, 0.79, 1.07]], "Sn": [[4.0, 7.41, 5.73], [7.94, 6.44, 1.92], [3.66, 5.65, 3.11], [7.97, 0.04, 8.46], [0.96, 4.49, 0.57], [1.85, 9.29, 9.63], [6.97, 5.03, 5.44], [3.65, 9.01, 1.61], [9.22, 2.35, 0.16], [9.5, 1.91, 5.86], [9.15, 9.76, 1.09], [3.51, 2.55, 2.29], [6.73, 5.4, 9.26]], "Zn": [[10.26, 6.05, 5.87], [3.83, 6.33, 0.13], [2.74, 2.22, 7.1], [4.83, 2.45, 4.94], [1.26, 0.83, 1.56], [4.56, 4.82, 7.25], [9.14, 10.58, 3.99], [6.43, 9.14, 3.93], [1.45, 8.19, 4.37], [3.24, 10.59, 4.38], [3.7, 3.41, 9.95], [1.96, 4.41, 5.2], [6.58, 2.67, 7.82], [9.03, 7.88, 4.14], [0.72, 1.66, 8.87]]}}, "density": {"method": "The volume that VASP's r²SCAN+rVV10 gave after the learned potential's quench.", "known_error": "It was 4% from the measured density (root mean square) in 45 oxide glasses and dense films.", "g_per_cm3": 6.48}, "thermal_conductivity": {"method": "Calculated by the harmonic theory of Allen and Feldman, in r²SCAN+rVV10 without spin, by our plane-wave PAW DFT code. That relaxed the cell's atoms again at its volume, to 0.003 eV/Å, and found its force constants by perturbation theory, at 500 eV and Γ. They were interpolated to 4×4×4 wavevectors, with the long-ranged forces of the Born charges. A mode's diffusivity sums its couplings to the others by the heat flux, and we gave that sum's delta function a Gaussian's standard deviation of 1 meV, which is four spacings of the lower half of the modes. The modes have Bose–Einstein statistics, and the structure is frozen at every temperature. Anharmonicity, the long free paths of sound waves, any electrons' heat and a film's interfaces are left out.", "known_error": "It usually reads low, and it failed its check on films. For about 55 bulk oxide glasses at room temperature, it gave a median 0.8 of the measured value, and 0.65 to 1.1 for eight in ten. About a quarter of those were measured as diffusivities, which we multiplied by our own heat capacities. For 19 oxide and nitride films the median was 0.8 too, but that range was 0.5 to 1.6, and it predicted the changes between one laboratory's films no better than assuming none. In–Zn and In–Ga–Zn oxides read 0.45 to 0.75, and no oxide of Hf or Zr could be checked. Other temperatures are nearly unchecked, and the cold values can be much lower still, as Si₃N₄'s was at 100 K.", "cautions": ["Some of these results are doubtful; see the notes after them."], "at_300_k_w_per_m_k": 0.806, "along_x_y_and_z_at_300_k_w_per_m_k": [0.826, 0.836, 0.758], "by_temperature_w_per_m_k": {"100 K": 0.454, "150 K": 0.598, "200 K": 0.695, "250 K": 0.761, "300 K": 0.806, "400 K": 0.861, "500 K": 0.89, "600 K": 0.907}, "notes_on_the_results": {"cautions": ["In this cell, some interpolated modes away from Γ are imaginary, and are left out."]}}, "dielectric_response": {"method": "Perturbation theory in r²SCAN+rVV10 by our DFT code, on a shifted 2×2×2 mesh, with the ions' part from the harmonic modes at Γ. One soft mode can dominate that part in a cell.", "known_error": "These weren't themselves checked against measurements. In 356 oxide cells both constants were a median 2% above those of a method in VASP, whose static constant erred by about 25% against measured oxides. That one was 1.6 to 1.8 times too high for five of nine films with much La or Zr, and only 0.4 to 0.6 of the four highest measured constants, those of Nb₂O₅, SrTa₂O₆, LaLuO₃ and a bismuth borate.", "electronic_dielectric_constant": 4.34, "static_dielectric_constant": 18.9, "mean_born_charges_e": {"In": 3.31, "O": -2.1, "Sn": 3.96, "Zn": 2.19}}, "run_times": ["r²SCAN+rVV10 relaxation, perturbation theory with a field and Allen–Feldman sums in our DFT code (99 atoms): 642 s on 16 vCPUs (AMD EPYC)."]}